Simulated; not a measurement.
{"formula": "ZrRu", "space_group": "Pm-3m", "property": "relaxed structure and ground state", "method": {"name": "LDA", "program": "dft", "in_general": "The crystal is relaxed with density functional theory in a plane-wave PAW code, using LDA, the local density approximation, with spin. DFT starts from a learned potential's guess (PET-MAD or PET-OMat) where that lies near the starting structure, and from the starting structure too where the guess goes far. A few collinear magnetic orders are tried wherever a moment survives, and the relaxation keeps the starting symmetry unless such an order lowers it. All this is at 0 K, for perfectly ordered crystals, without zero-point energy, spin–orbit coupling, a Hubbard U or long-range dispersion forces.", "caveats": ["Its PAW files were made for PBE, and in tests two programs' LDA formation energies typically differed by 0.01 eV per atom, and by 0.02 in oxides."]}, "structure": {"cell": {"a": 3.208}, "sites": [["Zr", "1a", 0, 0, 0], ["Ru", "1b", 0.5, 0.5, 0.5]], "relaxed_in": "LDA", "starting_structure": "a measured one from the Crystallography Open Database", "before_relaxation": {"space_group": "Pm-3m", "cell": {"a": 3.25}, "sites": [["Zr", "1a", 0, 0, 0], ["Ru", "1b", 0.5, 0.5, 0.5]]}}, "values": {"volume_Å3_per_atom": 16.51, "density_g_per_cm3": 9.67, "formation_energy_eV_per_atom": -0.635, "band_gap_eV": 0.0, "magnetic_order": "none"}, "measured": ["Measured at an unlisted temperature: a = 3.250 Å (Zeitschrift für Metallkunde 54, 455, 1963; COD 1539013). The relaxed volume is 3.8% smaller."], "notes_on_the_results": {"notes": ["Relaxed ZrRu: space group Pm-3m, 2 atoms in the primitive cell, 16.51 Å³ per atom, 9.67 g/cm³", "Neighbours: Zr has 8 Ru at 2.78 Å and 6 Zr at 3.21 Å. Ru has 8 Zr at 2.78 Å and 6 Ru at 3.21 Å.", "Formation energy: −0.635 eV per atom, from ω-Zr (space group P6/mmm; LDA puts this form 15 meV per atom lower than hcp Zr) and hcp Ru (space group P6_3/mmc).", "Magnetism: no moments. No lower state came from starting with parallel spins.", "Band gap (LDA): none, so it is a metal. Its electrons could fill whole bands, but these overlap the next by at least 1.65 eV. The density of states at the Fermi level, averaged over about 0.1 eV, is 0.28 per eV per atom."]}, "run_times": {"this_calculation": ["LDA single point, 4 runs (2 atoms): from 1 s (256 k-points, spin-polarised) to 2 s (1,458 k-points, spin-polarised, light settings) on 4 vCPUs (AMD EPYC), summing to 5 s.", "LDA relaxation, 2 runs (2 atoms): 3 s (6,912 k-points, 2 steps) and 4 s (2,916 k-points, 5 steps) on 4 vCPUs (AMD EPYC).", "LDA single point with band energies (2 atoms, 1,372 k-points, bands at 231 k-points): 2 s on 4 vCPUs (Intel Xeon).", "Together these used 56 vCPU-seconds."]}}